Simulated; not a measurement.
{"property": "XPS core-level shifts at a defect", "host": "silicon", "formula": "Si", "space_group": "Fd-3m", "defect": "Zn on a site of Si next to an interstitial Cu", "symbol": "Zn_Si–Cu_i(-1)", "charge": -1, "series": ["Core-level shifts of Zn in silicon", "Core-level shifts of Cu in silicon", "Core-level shifts of the host's atoms around a guest on a site of Si next to an interstitial Cu in silicon"], "method": "Every value is calculated by DFT, and not measured, in the plane-wave PAW program VASP 6.6.1. The cell has 216 sites, on a lattice from r²SCAN in our DFT code, with one mean-value k-point, a cutoff of 320 eV, a finer grid for the density than usual and the PAW files Cu, Si_GW and Zn. The start is the lowest state of this charge in an earlier search of many sites, shapes and spins, in r²SCAN and HSE06. Its relaxation is in the meta-GGA r²SCAN, as a closed shell. That state's bonds, charges and core levels are used to choose at most three atoms, within 5.5 Å of the defect. On that structure, r²SCAN, the screened hybrid HSE06 and the GGA PBEsol give each one's binding energy as the difference of two total energies (ΔSCF), without and with a whole core hole. Its electron leaves the cell, the valence electrons relax, and the atoms and the other core electrons are held. The hole has no spin, and there is no spin–orbit coupling. Such an energy holds a constant of the PAW file, so only its shift is given, from a reference in the same supercell. Our own code aligns each cell with the perfect one by its far atoms' core levels, and takes out the potential of a charged defect's images, as Kumagai and Oba's point charges (Phys. Rev. B 89, 195205) in the crystal's calculated static permittivity. The warm-ups start from neutral atoms' density, which in a charged cell draws a harmless warning from VASP's mixer (BRMIX).", "definitions": "A positive shift is to a higher binding energy. It's that between two peaks of one sample, with one Fermi level, in the limit of few defects. A defect that moves the Fermi level also moves all the peaks together, which isn't counted. A charged defect's own potential is counted, with no screening by free carriers or by a nearby defect of the other sign. The initial-state part is from the Kohn–Sham core level in the ground state, and the screening part is the rest, which is negative where the electrons screen the hole better than at the reference. The final state is the one that an SCF with a closed shell reached, and there are no satellites, widths or intensities. Few atoms lie beside a dilute defect, so a shift doesn't show that its peak could be seen. A small v is a vacancy.", "lab_check": "This method missed its lab check, whose mark was a mean miss of 25%. On 36 shifts of a host's atom with one or two known bonds changed, r²SCAN's mean miss was 0.63 eV, or 56% of the measured shifts' mean size (59% in HSE06 and 52% in PBEsol). Of the 34 that were measured at 0.3 eV or more, it gave 33 the right sign and 1 almost no shift, but it gave the smaller shift of Si–H in silicon the wrong sign. All are lines of O, C, Si, Ge or As, so no metal's line was checked, and none was measured at a lone defect in a bulk crystal. They are of the same bond at a surface, at an interface or in a film, where its strain, screening and charge differ. Our shift was too large in 13 of the 14 where our defect was charged (mostly O–H), and too small in 15 of the 22 where it was neutral. On 6 shifts between two forms of a guest, mostly in heavily doped or implanted samples, r²SCAN's mean miss was 2.55 eV (89%), with every sign right. Most of that miss is from two shifts in SiO₂ between forms of opposite charge, which it made about 2.5 times too large.", "known_error": "In our tests in r²SCAN, a cell about twice as large moved 35 shifts at 16 charged defects by a mean 0.02 eV (1.5% of their mean size) and at most 0.08, and 12 shifts at 6 neutral ones by a mean 0.04 eV (6%) and at most 0.15, at a deep defect in silicon. A cutoff of 600 eV with harder PAW files for the light elements moved 20 shifts by a mean 0.01 eV (0.7%). Like atoms' core levels in the perfect cells differ by up to 0.04 eV, and mostly by under 0.01, so a shift of under 0.1 eV means little. Searching 61 defects again, with three times the random moves, found a lower state at 7 of their 183 stable charges (4%).", "notes": ["With one k-point, atoms that should be alike beside a deep defect in silicon can differ in their places and shifts, and the most shifted of them is the one given. ", "In our tests on a few gas molecules, the frozen core of this PAW file for Si made Si 2p shifts about 10% larger than all-electron ΔSCF's in PySCF with bonds to F or Cl, and about 20% with bonds to O."], "lines": [{"line": "Zn 2p", "atom": "Zn1", "which": "the defect's own Zn", "neighbours_in_r²SCAN": "4 Si at 2.27 to 2.44 Å and 1 Cu at 2.30 Å", "against": "the line of Zn_Si(-2) in the same crystal", "shift_eV": {"r²SCAN": 0.7, "HSE06": 0.72, "PBEsol": 0.65}, "agreement_between_methods": "The three methods agree on the sign. They span 0.07 eV, or 10% of their mean size.", "parts_in_r²SCAN_eV": {"initial_state": 0.66, "screening": 0.04}, "alignment_and_images_included_in_r²SCAN_eV": 0.25, "reference_sites_in_r²SCAN": [{"neighbours": "4 Si at 2.34 Å"}]}, {"line": "Cu 2p", "atom": "Cu2", "which": "the defect's own Cu", "neighbours_in_r²SCAN": "1 Zn at 2.30 Å and 9 Si at 2.51 to 2.89 Å", "against": "the line of Cu_i(+1) in the same crystal", "shift_eV": {"r²SCAN": -1.11, "HSE06": -1.14, "PBEsol": -1.03}, "agreement_between_methods": "The three methods agree on the sign. They span 0.11 eV, or 10% of their mean size.", "parts_in_r²SCAN_eV": {"initial_state": -1.06, "screening": -0.05}, "alignment_and_images_included_in_r²SCAN_eV": -0.45, "reference_sites_in_r²SCAN": [{"neighbours": "10 Si at 2.41 to 2.77 Å"}]}, {"line": "Si 2p", "atom": "Si4", "which": "the Si whose bonds the defect changes most, or one of several such, which is on or near a site of its own, 2.4 Å from the nearest part of the defect", "neighbours_in_r²SCAN": "3 Si at 2.34 to 2.36 Å, 1 Zn at 2.43 Å and 1 Cu at 2.57 Å", "against": "the line of Si in the perfect crystal", "note": "With the hole the far atoms feel only part of the charge that they do of a hole in the perfect crystal (70% in PBEsol). So some charge may have fallen towards that hole, or another final state may lie close by, and this shift is less sure.", "shift_eV": {"r²SCAN": -0.75, "HSE06": -0.78, "PBEsol": -0.67}, "agreement_between_methods": "The three methods agree on the sign. They span 0.11 eV, or 15% of their mean size.", "parts_in_r²SCAN_eV": {"initial_state": -0.68, "screening": -0.07}, "alignment_and_images_included_in_r²SCAN_eV": -0.2, "reference_sites_in_r²SCAN": [{"neighbours": "4 Si at 2.36 Å"}]}], "structure_in_r²SCAN": {"shape": "One Zn lies on a 4-fold site of Si, with 4 Si at 2.27 to 2.44 Å and 1 Cu at 2.30 Å. One Cu lies between the sites, with 1 Zn at 2.30 Å and 9 Si at 2.51 to 2.89 Å. Those two atoms are 2.30 Å apart.", "largest_force_eV_per_Å": 0.02, "triplet_above_the_closed_shell_at_this_structure_and_k_point_eV": 0.8, "nearest_and_most_shifted_atoms": {"columns": "atom, x, y and z (Å from the defect's middle), and initial-state shift (eV; Cu 2p, Si 2p and Zn 2p) from its own site in the perfect crystal, or for one of the defect's own atoms from its reference", "rows": ["Zn1 -0.657 0.670 -0.668 +0.66", "Cu2 0.658 -0.670 0.669 -1.06", "Si3 -1.974 1.974 -1.972 -0.86", "Si4 0.821 -0.821 -1.893 -0.68", "Si5 0.822 1.894 0.823 -0.68", "Si6 -1.892 -0.816 0.818 -0.65", "Si7 -0.588 -2.211 2.214 -0.18", "Si8 2.217 -2.211 -0.589 -0.18", "Si9 2.217 0.591 2.213 -0.18", "Si10 0.825 -3.538 0.824 -0.10", "Si11 0.825 -0.822 3.540 -0.10", "Si12 3.543 -0.821 0.824 -0.10", "Si13 -0.563 3.288 -3.285 -0.39", "Si14 -3.286 0.566 -3.289 -0.39", "Si15 -3.286 3.291 -0.564 -0.39", "Si16 2.184 0.518 -3.250 -0.33"]}, "references": {"Cu_i(+1)": "One Cu lies between the sites, with 10 Si at 2.41 to 2.77 Å.", "Zn_Si(-2)": "One Zn lies on a 4-fold site of Si, with 4 Si at 2.34 Å."}, "primitive_cell_Å": ["0.0000 2.7221 -2.7221", "-2.7221 -2.7221 0.0000", "0.0000 2.7221 2.7221"], "supercell_matrix": [[-3, -6, -3], [-3, 0, 3], [-3, 0, -3]], "nearest_image_Å": 16.3}, "run_times": ["r²SCAN relaxation in VASP, with core levels and a triplet's single point, 3 runs (216 to 217 atoms): 1,435 to 1,740 s each on 16 vCPUs (AMD EPYC, Intel Xeon).", "r²SCAN relaxation of the perfect cell in VASP, with core levels (216 atoms): 389 s on 16 vCPUs (AMD EPYC).", "r²SCAN single point in VASP, and its Bader charges in critic2 (216 atoms): 1,097 s on 16 vCPUs (AMD EPYC).", "r²SCAN single points without a core hole and with each, in VASP, from a semilocal warm-up, 4 runs (216 to 217 atoms): 480 to 2,891 s each on 16 vCPUs (AMD EPYC, Intel Xeon).", "HSE06 single point without a core hole, in VASP, from a semilocal warm-up, 4 runs (216 to 217 atoms): 1,147 to 3,928 s each on 16 vCPUs (AMD EPYC, Intel Xeon).", "HSE06 single point with a core hole, in VASP, from a semilocal warm-up, 6 runs (216 to 217 atoms): 831 to 1,641 s each on 16 vCPUs (AMD EPYC, Intel Xeon).", "PBEsol single points without a core hole and with each, in VASP, from a semilocal warm-up, 4 runs (216 to 217 atoms): 338 to 2,344 s each on 16 vCPUs (AMD EPYC, Intel Xeon).", "PBEsol single point without a core hole, in VASP, from a semilocal warm-up (216 atoms): 176 s on 16 vCPUs (AMD EPYC)."]}